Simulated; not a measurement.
{"formula": "EuCuP", "space_group": "P6_3/mmc", "property": "shifts of the vibrations at Γ with pressure", "method": {"name": "harmonic modes at Γ, from force constants by displacements in r²SCAN, in cells with 2% less and more volume, with the shape and atoms relaxed, in the same magnetic order", "program": "The DFT code, with our own scripts for the modes and their slopes", "known_error": "In our only test on a metal, Sb, the slope was nearly twice the measured one, while in 14 insulators without moments, half of 62 measured slopes, all under 10 cm⁻¹ per GPa, were met within 0.4."}, "notes": ["A Grüneisen parameter is −d ln ν/d ln V, and a slope is that times the frequency over the bulk modulus, both at zero pressure and 0 K.", "In our tests, two codes' Grüneisen parameters differed by up to 0.15 for lines above 170 cm⁻¹, and mostly by up to 0.4 for those from 90 to 150, and none under 90 was compared. For a line near 90 cm⁻¹ that pressure softens fast, they were −5.9 and −4.4.", "In our tests on 20 non-magnetic metals in r²SCAN, 1.5 times the k-points along each axis changed the highest line's Grüneisen parameter by 3% or less in 18, and by 10 and 14% in the other two.", "The k-points can move a metal's low modes far: in our tests a denser mesh raised one by half in one metal, and made a large imaginary one real in another.", "The remaining notes are on the crystal's structure and ground state.", "r²SCAN puts Eu's filled 4f levels too high, which narrows the gap of a compound of divalent Eu or closes it, and its volume can be 5% too small.", "r²SCAN can choose the wrong magnetic order in a metal."], "caution": "Some of these results are doubtful; see the notes after them.", "values": {"highest_mode_slope_cm-1_per_GPa": 7.2, "highest_mode_gruneisen_parameter": 1.92, "least_gruneisen_parameter_of_modes_from_50_cm-1": 0.9, "modes": [{"frequency_cm-1": 84, "symmetry": "E2u", "allowed_in": "neither Raman nor infrared", "gruneisen_parameter": 2.0, "slope_cm-1_per_GPa": 2.1, "kinetic_energy_and_motion": "Eu 100%"}, {"frequency_cm-1": 106, "symmetry": "E2g", "allowed_in": "Raman", "gruneisen_parameter": 2.0, "slope_cm-1_per_GPa": 2.7, "kinetic_energy_and_motion": "Cu 76%, P 24%"}, {"frequency_cm-1": 122, "symmetry": "B1g", "allowed_in": "neither Raman nor infrared", "gruneisen_parameter": 0.9, "slope_cm-1_per_GPa": 1.5, "kinetic_energy_and_motion": "Cu 99%"}, {"frequency_cm-1": 127, "symmetry": "E1u", "allowed_in": "infrared", "gruneisen_parameter": 2.0, "slope_cm-1_per_GPa": 3.3, "kinetic_energy_and_motion": "Cu 49%, Eu 38%"}, {"frequency_cm-1": 129, "symmetry": "B2u", "allowed_in": "neither Raman nor infrared", "gruneisen_parameter": 1.6, "slope_cm-1_per_GPa": 2.6, "kinetic_energy_and_motion": "Eu 100%"}, {"frequency_cm-1": 133, "symmetry": "A2u", "allowed_in": "infrared", "gruneisen_parameter": 1.2, "slope_cm-1_per_GPa": 2.1, "kinetic_energy_and_motion": "Cu 72%, Eu 27%"}, {"frequency_cm-1": 177, "symmetry": "A2u", "allowed_in": "infrared", "gruneisen_parameter": 1.33, "slope_cm-1_per_GPa": 3.0, "kinetic_energy_and_motion": "P 87%"}, {"frequency_cm-1": 197, "symmetry": "B1g", "allowed_in": "neither Raman nor infrared", "gruneisen_parameter": 1.0, "slope_cm-1_per_GPa": 2.5, "kinetic_energy_and_motion": "P 99%"}, {"frequency_cm-1": 288, "symmetry": "E1u", "allowed_in": "infrared", "gruneisen_parameter": 1.98, "slope_cm-1_per_GPa": 7.3, "kinetic_energy_and_motion": "P 74%, Cu 25%; stretches Cu–P"}, {"frequency_cm-1": 295, "symmetry": "E2g", "allowed_in": "Raman", "gruneisen_parameter": 1.92, "slope_cm-1_per_GPa": 7.2, "kinetic_energy_and_motion": "P 76%, Cu 24%; stretches Cu–P"}], "bulk_modulus_GPa": 78, "percent_change_of_axes_for_1_percent_of_volume": {"a": 0.26, "c": 0.47}}, "structure": {"cell": {"a": 4.032, "c": 8.267}, "sites": [["Eu", "2a", 0, 0, 0], ["Cu", "2c", "1/3", "2/3", 0.25], ["P", "2d", "1/3", "2/3", 0.75]], "relaxed_in": "r²SCAN", "starting_structure": "a calculated one from the Materials Project"}, "ground_state": {"method": "r²SCAN", "program": "dft", "energy_above_hull_meV_per_atom": 0, "magnetic_order": "ferromagnetic"}, "notes_on_the_results": {"notes": ["If it's really a metal, free electrons largely hide the infrared lines.", "A separate calculation of its harmonic spectrum, by frozen waves, found no imaginary mode at its own wavevectors."]}, "run_times": {"this_property": ["r²SCAN relaxation in a fixed cell, 5 runs (6 atoms, 864 k-points, spin-polarised, 1 step): 8 to 11 s each on 16 vCPUs (AMD EPYC), summing to 50 s.", "r²SCAN finite-difference Γ-point phonons with their ground state, 3 runs (6 atoms, 864 k-points, spin-polarised): 1.8 to 5.2 min each on 16 vCPUs, summing to 11 min.", "Together these used 3.1 vCPU-hours."]}}